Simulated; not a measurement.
{"formula": "La2Co3Ga", "space_group": "Fmmm", "property": "Bader charges", "method": {"name": "r²SCAN, with Bader's analysis of the density", "program": "our DFT code", "known_error": "In our tests on over 100 crystals, our DFT code's and VASP's mean charges of an element differed by 0.01 e in the median, and by about 0.3 e at most, in perchlorates, where our DFT code's match a calculation with all the electrons."}, "notes": ["A Bader charge is not an oxidation state: in a salt it's usually smaller, and in an alloy it also counts how the atoms share the space.", "Our own script averages the atoms' charges, and gives any maximum of the density on a bond between two like atoms of a non-metal or metalloid to those atoms.", "Electrons between the atoms, as in an electride, count as an atom's unless the density has a maximum there.", "The remaining notes are on the crystal's structure and ground state.", "r²SCAN puts the magnetic metals Cr, Fe and Co too low in energy beside many of their compounds, so one that has been made can seem unstable, most of all where that element is among its competing phases.", "r²SCAN can give a metal moments that are too large, or that the real one lacks, and can choose the wrong order."], "structure": {"cell": {"a": 8.126, "b": 8.626, "c": 14.167}, "sites": [["La", "8f", 0.25, 0.25, 0.25], ["La", "8h", 0, 0.2465, 0], ["Co", "8i", 0, 0, 0.1596], ["Co", "16n", 0.2375, 0, 0.0794], ["Ga", "8i", 0, 0, 0.3345]], "relaxed_in": "r²SCAN", "starting_structure": "a calculated one from the Alexandria database"}, "values": {"mean_charges_e": {"La": 1.39, "Co": -0.72, "Ga": -0.62}, "mean_basin_volumes_Å3": {"La": 22.8, "Co": 19.1, "Ga": 21.3}}, "ground_state": {"method": "r²SCAN", "program": "our DFT code", "energy_above_hull_meV_per_atom": 144, "magnetic_order": "antiferromagnetic"}, "run_times": {"this_property": ["Our DFT code, r²SCAN single point with Bader charges (24 atoms, 180 k-points, spin-polarised): 1.8 min on 16 vCPUs (AMD EPYC)."]}}